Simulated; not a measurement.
{"formula": "C7H12AgBrN2O7S", "space_group": "P-1", "property": "band gap", "method": {"name": "HSE06, without phonons or spin–orbit coupling, but for the values that name the coupling", "program": "dft", "known_error": ""}, "notes": ["Coordinates of k are in the reciprocal axes of the conventional cell."], "structure": {"cell": {"a": 7.501, "b": 9.533, "c": 9.418, "alpha": 94.06, "beta": 105.17, "gamma": 94.17}, "sites": [["Ag", "2i", 0.0704, 0.3703, 0.1957], ["C", "2i", 0.1845, 0.1368, 0.027], ["C", "2i", 0.2383, 0.955, 0.8418], ["C", "2i", 0.2471, 0.9976, 0.9904], ["C", "2i", 0.2987, 0.824, 0.8076], ["C", "2i", 0.3122, 0.9083, 0.0997], ["C", "2i", 0.3637, 0.7361, 0.9176], ["C", "2i", 0.3675, 0.7788, 0.0624], ["O", "2i", 0.1029, 0.7678, 0.5327], ["O", "2i", 0.1292, 0.2131, 0.9228], ["O", "2i", 0.1734, 0.0365, 0.7341], ["O", "2i", 0.1875, 0.173, 0.1596], ["O", "2i", 0.3113, 0.3842, 0.4497], ["O", "2i", 0.3618, 0.6304, 0.6285], ["O", "2i", 0.4196, 0.8754, 0.58], ["N", "2i", 0.0623, 0.45, 0.7463], ["N", "2i", 0.2178, 0.1001, 0.4475], ["H", "2i", 0.1017, 0.3874, 0.8302], ["H", "2i", 0.02, 0.6136, 0.3413], ["H", "2i", 0.0837, 0.094, 0.4536], ["H", "2i", 0.1438, 0.1249, 0.7891], ["H", "2i", 0.1772, 0.484, 0.7157], ["H", "2i", 0.2185, 0.1, 0.3383], ["H", "2i", 0.2895, 0.0209, 0.4976], ["H", "2i", 0.2791, 0.198, 0.4956], ["H", "2i", 0.3208, 0.9416, 0.2137], ["H", "2i", 0.3163, 0.4763, 0.5029], ["H", "2i", 0.4124, 0.6364, 0.8897], ["H", "2i", 0.4258, 0.3822, 0.4189], ["S", "2i", 0.2945, 0.7721, 0.6222], ["Br", "2i", 0.4477, 0.6556, 0.2117]], "relaxed_in": "r²SCAN+rVV10", "starting_structure": "a measured one from the Crystallography Open Database"}, "values": {"band_gap_eV": 3.64, "gap_type": "direct", "valence_top_at": "zone-boundary point k = (0, 0.5, 0)", "conduction_bottom_at": "zone-boundary point k = (0, 0.5, 0)", "least_direct_gap_eV": 3.64, "band_gap_with_spin_orbit_eV": 3.61}, "ground_state": {"method": "r²SCAN+rVV10", "program": "dft", "energy_above_hull_meV_per_atom": 168, "band_gap_eV": 2.57, "magnetic_order": "none"}, "notes_on_the_results": {"notes": ["The gap with spin–orbit coupling is HSE06's, less the 0.03 eV that the coupling takes from the gap in r²SCAN on this structure."]}, "run_times": {"this_property": ["HSE06 single point with band energies (62 atoms, 18 k-points, bands at 6 k-points): 76 s on 32 vCPUs (Intel Xeon).", "r²SCAN single point, 2 runs (62 atoms): 7 s (3×3×3 k-mesh) and 27 s (72 k-points) on 16 vCPUs (AMD EPYC).", "r²SCAN single point with band energies, 2 runs (62 atoms, 3×3×3 k-mesh): 10 s (bands at 7 k-points) and 25 s (bands at 77 k-points) on 16 vCPUs (AMD EPYC).", "r²SCAN+SOC single point with band energies (62 atoms, 3×3×3 k-mesh, with a search for the band edges over many further k-points): 29 s on 16 vCPUs (AMD EPYC).", "Together these used 67 vCPU-minutes.", "Of these, the runs added for a study of the band edges with spin–orbit coupling (methods run: r²SCAN, r²SCAN+SOC) used 26 vCPU-minutes.", "A calculation may also rest on runs that weren't added for it."]}}